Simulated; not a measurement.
{"formula": "C6H8N4O2", "space_group": "P2_1/c", "property": "band gap under pressure", "method": {"name": "r²SCAN+rVV10, from cells of slightly less and more volume with the shape and atoms relaxed, at 0 K", "program": "dft", "known_error": "In our tests of r²SCAN on nine mostly stiff crystals without moments, the gap's dE/d ln V was on average 1.0 eV from the measured one and its dE/dP 7 meV per GPa, though a soft crystal's error per GPa can be many times that."}, "notes": ["Its molecules, chains or layers are only weakly bound to one another, so the modulus, and any slope per GPa, is rough."], "caution": "Some of these results are doubtful; see the notes after them.", "values": {"gap_slope_with_pressure_meV_per_GPa": -8.9, "gap_slope_with_log_volume_eV": 0.22, "least_direct_gap_slope_with_log_volume_eV": 0.07, "hydrostatic_bulk_modulus_GPa": 24.6}, "structure": {"cell": {"a": 3.492, "b": 12.875, "c": 6.871, "beta": 92.9}, "sites": [["C", "4e", 0.0708, 0.0609, 0.1709], ["C", "4e", 0.1348, 0.6058, 0.4842], ["C", "4e", 0.2183, 0.5477, 0.6569], ["H", "4e", 0.0084, 0.1738, 0.3822], ["H", "4e", 0.2744, 0.7452, 0.3562], ["H", "4e", 0.2937, 0.0684, 0.449], ["H", "4e", 0.5111, 0.7171, 0.5625], ["O", "4e", 0.4129, 0.5857, 0.7971], ["N", "4e", 0.1497, 0.1084, 0.3407], ["N", "4e", 0.2539, 0.7103, 0.4878]], "relaxed_in": "r²SCAN+rVV10", "starting_structure": "a measured one from the Crystallography Open Database"}, "ground_state": {"method": "r²SCAN+rVV10", "program": "dft", "energy_above_hull_meV_per_atom": 161, "band_gap_eV": 0.61, "magnetic_order": "none"}, "notes_on_the_results": {"notes": ["With 2% less and more volume (steps of 0.02 in ln V), and the shape and atoms relaxed, the pressure changes by +0.53 and −0.45 GPa, which is a bulk modulus of 24.6 GPa. Each 1% of volume changes a by 0.66%, b by 0.12% and c by 0.24%, and the angles too.", "The r²SCAN+rVV10 gap changes by −3 meV when squeezed and by +5 meV when stretched, so dE/d ln V is 0.22 eV and dE/dP is −8.9 meV per GPa.", "The least direct gap changes by −1 meV when squeezed and by +2 meV when stretched, so its dE/d ln V is 0.07 eV and its dE/dP is −2.7 meV per GPa.", "A slope of under 1 eV in the volume is within the method's error, so even its sign is unsure.", "The remaining notes are on the crystal's structure and ground state.", "Its volume ends 6% smaller than in the measured structure from which it began. The calculation leaves out thermal and zero-point expansion.", "In our tests on crystals of molecules, so narrow a gap in r²SCAN+rVV10 was typically 25 to 40% narrower than HSE06's, which may itself be too narrow."]}, "run_times": {"this_property": ["r²SCAN+rVV10 relaxation in a fixed cell, 9 runs (40 atoms, 128 k-points): from 10 s (1 step) to 66 s (9 steps) on 16 vCPUs, summing to 4.0 min.", "r²SCAN+rVV10 single point with band energies, 3 runs (40 atoms, 72 k-points): from 6 s (bands at 33 k-points) to 9 s (bands at 45 k-points) on 16 vCPUs (AMD EPYC), summing to 24 s.", "Together these used 70 vCPU-minutes."]}}